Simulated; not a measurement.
{"formula": "SrPdAuSi2", "space_group": "I-4m2", "property": "optical response and colour of a metal", "method": {"name": "r²SCAN", "program": "dft", "known_error": "In our tests on 21 metals, its reflectance near 633 nm missed the measured one by 4 percentage points in the median, but by 19 to 28 in copper, TiN and AuAl₂, and in an earlier test by 38 in VN."}, "notes": ["The spectrum is that of independent particles, without local fields or spin–orbit coupling. The free electrons' damping isn't calculated, but taken as 0.1 eV. The transitions between bands are smeared by 0.1 eV, and their lifetimes, which would smooth peaks and dips, are left out.", "A reflectance is a flat surface's at normal incidence, and the colour is that of its mirror reflection in daylight. They and ε are means over polarisations. The film is free-standing and has that mean ε, and the sunlight is AM1.5G. The sphere is far smaller than the wavelength, and a value for a range is a mean over photon energy. The dip is the lowest clear local minimum from 390 to 750 nm, and its place is only rough.", "r²SCAN puts the filled d bands of Au too high, so any transitions from them begin too low, in a true metal by some tenths of an eV.", "The lowest plasmon is taken as the first energy at which ε₁ rises through zero with an ε₂ under 2, or under 5 if that zero is sharp. The strongest peak of energy loss can lie far higher. Over 8 eV ε₁ often grazes zero, so the plasmon can be many eV wide, and another zero could have counted. Its energy hasn't been tested against measurement."], "values": {"unscreened_plasma_energy_of_free_electrons_eV": 5.38, "least_unscreened_plasma_energy_over_polarisations_eV": 5.09, "polarisation_of_plasmon_and_onset": "along c", "lowest_plasmon_eV": 14.33, "interband_onset_eV": null, "reflectance_percent": {"450 nm": 35, "550 nm": 50, "633 nm": 55, "650 nm": 55}, "permittivity_at_633_nm": {"ε1": -4.3, "ε2": 11}, "dip_in_reflectance": {"wavelength_nm": 440, "reflectance_percent": 35}, "interband_ε2": {"0.5 eV": 43, "0.75 eV": 27, "1 eV": 18, "1.25 eV": 15, "1.5 eV": 13, "2 eV": 10, "3 eV": 9.8, "5 eV": 5.5}, "plasmonic_quality_−ε1/ε2_at_633_nm": 0.39, "colour_CIELAB": {"L*": 76, "a*": -2, "b*": 14, "C*": 14}, "sunlight_absorbed_by_an_opaque_piece_percent": 41, "daylight_through_a_10_nm_film_percent": 43, "width_of_hyperbolic_range_eV": 0.0, "absorption_of_a_small_sphere_in_water_um2_per_um3": {"400 to 700 nm": 26, "700 to 1350 nm": 7.3}, "mean_interband_ε2_from_800_to_2500_nm": 21}, "structure": {"cell": {"a": 4.371, "c": 9.999}, "sites": [["Sr", "2a", 0, 0, 0], ["Pd", "2c", 0, 0.5, 0.25], ["Au", "2d", 0, 0.5, 0.75], ["Si", "4e", 0, 0, 0.3787]], "relaxed_in": "r²SCAN", "starting_structure": "a calculated one, made by putting other elements into a structure from the Materials Project or the Crystallography Open Database and relaxing it with the learned potential PET-OMat"}, "ground_state": {"method": "r²SCAN", "program": "dft", "energy_above_hull_meV_per_atom": 19, "magnetic_order": "none"}, "notes_on_the_results": {"notes": ["The free electrons' plasma energy is 5.38 eV (5.1 across c and 5.9 along c). The plasmon is given for light polarised along c, where the crystal conducts best. That polarisation's ε₁ first rises through zero at 2.82 eV, but with an ε₂ of 3.7 that is too damped to count as a plasmon. With such a loss a zero counts only if its width is under a fifth of its energy, and this one's width is 0.68 eV. The lowest zero that is sharp, or has little loss, is the plasmon at 14.33 eV.", "Up to 8 eV, the mean ε₂ of the transitions between bands has local peaks of 9.8 at 3.0 eV and 6.0 at 6.3 eV. For light polarised along c, the ε₂ of the transitions between bands is already over 1 at 0.3 eV, the lowest energy that is looked at, so no onset is given. A clear window, in which it stays under 1 just above the plasmon, is looked for only where the plasmon lies under 5 eV.", "At 633 nm, by axis, ε is −1.1 + 12i across c and −11 + 9.0i along c. Depending on the polarisation, it reflects 47% across c and 71% along c, a contrast of 24 points.", "Between 0.5 and 5 eV, a small sphere of it in water absorbs with its most prominent peak at 2.60 eV, where its cross-section for each volume is 43 μm² per μm³ and ε is −3.1 + 3.4i for the polarisation that absorbs most. By 5 eV that cross-section has risen further, to 78. The sphere's plasmon needs ε₁ near −3.5 and a small ε₂.", "From 2.12 eV to 2.81 eV, ε₁ is negative for one polarisation and positive for another, and that is the widest of several such stretches. But to count as hyperbolic it has to be larger in size than ε₂ in both, and no such range is 0.05 eV wide. Within that stretch it comes nearest at 2.72 eV, where ε is 3.8 + 9.5i across c and −1.3 + 3.2i along c."]}, "run_times": {"this_property": ["r²SCAN single point with independent-particle optics (5 atoms, 600 k-points, 39 empty bands, k·p interpolation between the k-points): 6.0 min on 4 vCPUs (AMD EPYC)."]}}